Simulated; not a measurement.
{"formula": "Rb2VBr6", "space_group": "Immm", "property": "effective masses", "method": {"name": "r²SCAN+U+rVV10 without spin–orbit coupling or phonons, as the bare bands' conductivity masses, averaged over each edge's carriers at 300 K", "program": "The DFT code and BoltzTraP2 26.3.1", "known_error": "We have no test on magnets, whose masses depend strongly on the functional and the U."}, "notes": ["A carrier's mass is the harmonic mean over directions.", "The distance to the next band is the least at one k-point, among the states within 0.1 eV of the edge.", "A density-of-states mass is that of one band with both spins which would hold as many carriers.", "The moments are held in their order, which a real crystal may have lost at 300 K. Another order, even of nearly the same energy, can halve or double a heavy mass.", "These masses can depend strongly on the U, and with the same U two codes differed by a quarter in one of our tests. Real carriers in such a crystal may hop as small polarons, which are left out.", "Coordinates of k are in the reciprocal axes of the conventional cell.", "The remaining notes are on the crystal's structure and ground state.", "In our tests on five chlorides and bromides, the gap in r²SCAN with a U was up to 1.5 eV too narrow.", "r²SCAN+U+rVV10 can choose the wrong magnetic order, or give one to a crystal that really has none.", "A U can give moments to a compound with one d electron that really has none, as it does the metal SrVO₃, and VO₂, whose ions really pair.", "With a U, an order of the d orbitals can distort a crystal far more than it really does."], "caution": "Some of these results are doubtful; see the notes after them.", "values": {"electron_mass_mₑ": 1.6, "electron_masses_by_direction_mₑ": {"along a": 0.78, "along b": 2.1, "along c": 6.3}, "electron_density_of_states_mass_mₑ": 1.2, "effective_density_of_conduction_states_at_300_K_per_cm3": 3.2e+19, "conduction_bottom_at": "zone-boundary point k = (0, 0, 1)", "distance_to_the_next_conduction_band_of_its_spin_eV": 0.15, "distance_to_the_conduction_bottom_of_the_other_spin_eV": 0.96, "hole_mass_mₑ": 1.4, "hole_masses_by_direction_mₑ": {"along a": 1.2, "along b": 1.2, "along c": 2.0}, "hole_density_of_states_mass_mₑ": 2.8, "effective_density_of_valence_states_at_300_K_per_cm3": 1.2e+20, "valence_top_at": "Γ", "distance_to_the_next_valence_band_of_its_spin_eV": 0.0, "distance_to_the_valence_top_of_the_other_spin_eV": 0.02}, "structure": {"cell": {"a": 7.223, "b": 7.27, "c": 10.515}, "sites": [["Rb", "4i", 0, 0, 0.2507], ["V", "2b", 0, 0.5, 0.5], ["Br", "4j", 0.5, 0, 0.2381], ["Br", "8n", 0.2585, 0.2415, 0]], "relaxed_in": "r²SCAN+U+rVV10 (U = 1 eV on V)", "starting_structure": "a calculated one, made by putting other elements into a structure from the Materials Project or the Crystallography Open Database and relaxing it with the learned potential PET-OMat"}, "ground_state": {"method": "r²SCAN+U+rVV10", "program": "dft", "energy_above_hull_meV_per_atom": 3, "magnetic_order": "ferromagnetic", "kind_of_order_is_decided_in_this_method": false}, "notes_on_the_results": {"notes": ["The gap of these bands, 0.62 eV, is well under HSE06's, 1.48, but HSE06 can overstate the gaps of such compounds, so either may be the nearer.", "The remaining notes are on the crystal's structure and ground state.", "The crystal's structure is within 0.1 Å of space group I4/mmm.", "The crystal's relaxation began in space group Fm-3m with 9 atoms in the primitive cell, and didn't keep that symmetry.", "The magnetic order is undecided, since the lowest states are too close to rank with confidence. The spins lie 7.2 Å or more apart and hardly couple, so they would be paramagnetic at all but the lowest temperatures.", "The gap depends on the order: in r²SCAN+U+rVV10 and on the same k-points, another state, with opposed spins and no net moment, has a gap that is 0.20 eV wider."]}, "run_times": {"this_property": ["r²SCAN+U+rVV10 single point with band energies, 6 runs (9 atoms, 144 k-points, spin-polarised): from 6 s (bands at 7 k-points) to 99 s (bands at 257 k-points) on 16 vCPUs, summing to 3.7 min.", "BoltzTraP2, band interpolation and Boltzmann transport (9 atoms, 14 bands, 522 irreducible k-points): 20 s on 4 vCPUs (Intel Xeon).", "Together these used 60 vCPU-minutes."]}}